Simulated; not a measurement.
{"material": "amorphous Hf₀.₉Al₀.₁O₁.₉₅ on InAlAs₂", "family": "amorphous insulators on silicon, germanium and other cubic channels", "design": {"channel": "InAlAs2", "host": "Hf", "guest": "Al", "share": 0.1, "nitrogen": 0}, "what": "one cell of amorphous Hf₀.₉Al₀.₁O₁.₉₅", "formula": "Al4Hf31O68", "method": "Quenched from the melt with the learned potential PET-MAD, which also gave the vibrations, and relaxed with its cell in r²SCAN (our DFT code). The gap with vibrations is from one snapshot, so its difference from the gap at rest is noisy. A gap is at Γ. It passes over one filled level for every 20 anions, and up to as many empty ones that are spread over fewer than ten atoms. The optical permittivity is from r²SCAN in VASP.", "check_against_measurements": {"summary": "This method failed its check, against internal photoemission from one group on 12 channels and photoemission from seven groups on silicon. Between channels, a change in the insulator's conduction edge over the channel's valence edge was 0.68 eV off (root mean square), where 0.5 was allowed and predicting no change gives 0.70. A change of insulator was 0.69 eV off for electrons, against 0.64, and 0.87 for holes, against 0.92. Without silica, both were about twice as far off as predicting no change. Against internal photoemission, the conduction edges of insulators other than silica lay 0.5 eV too low on silicon, on average, and 0.5 eV too high on germanium. Barriers for holes were 0.7 eV too high on average, and Al₂O₃'s and HfO₂'s on silicon 0.9 to 2.3 eV too high. Nine of the alloy channels weren't compared, SiGe among them. The channel's gap, which the barrier for electrons subtracts, is unchecked, as are the density, the permittivity and the bonds.", "properties": {}}, "caveats": ["By our own rule, a cell is partly crystallised if its cations' strongest Bragg peak is over half a perfect crystal's. Glassy ones have 0.15 to 0.4 of it, and some lie between.", "The hybrid's gaps of these glasses can miss those of real films by about 2 eV either way. Silica's is 9.9 eV against a measured 8.9 (Afanas'ev and Stesmans, 2000)."], "quench_ps": 13.8, "partly_crystallised": false, "density_g_cm3": 7.915, "optical_permittivity_zz": 3.779, "gap_ev": {"r2scan": 4.652, "hse06": 5.725, "dielectric_dependent_pbe0": 6.618, "dielectric_dependent_pbe0_with_vibrations": 5.947}, "cations": {"Al": {"anions_around": 4.25, "median_bond_angstrom": 1.786}, "Hf": {"anions_around": 6.194, "median_bond_angstrom": 2.095}}, "largest_force_left_ev_angstrom": 0.064, "structure_from_learned_potential": {"lattice_angstrom": [[11.224, 0.0, 0.0], [0.0, 11.224, 0.0], [0.0, 0.0, 11.224]], "sites_fractional": [["O", 0.2688, 0.4002, 0.9009], ["O", 0.7388, 0.2907, 0.972], ["O", 0.0876, 0.5053, 0.735], ["Hf", 0.8318, 0.3313, 0.8053], ["O", 0.6842, 0.0839, 0.5893], ["O", 0.3375, 0.892, 0.3823], ["Hf", 0.9201, 0.9729, 0.0434], ["O", 0.5476, 0.5916, 0.6442], ["O", 0.6887, 0.5791, 0.9982], ["Hf", 0.8946, 0.6588, 0.4109], ["O", 0.723, 0.461, 0.7514], ["O", 0.1309, 0.458, 0.3269], ["O", 0.725, 0.081, 0.1046], ["Al", 0.5737, 0.1901, 0.5737], ["O", 0.4378, 0.4891, 0.4243], ["Hf", 0.9589, 0.1324, 0.3609], ["O", 0.9999, 0.6693, 0.5497], ["Hf", 0.821, 0.0134, 0.7135], ["O", 0.1283, 0.739, 0.8434], ["Hf", 0.6276, 0.0989, 0.2587], ["Hf", 0.0897, 0.8889, 0.2654], ["O", 0.2433, 0.3973, 0.5877], ["Hf", 0.64, 0.4029, 0.0842], ["O", 0.1673, 0.7354, 0.3003], ["O", 0.1003, 0.0191, 0.4023], ["Hf", 0.9156, 0.2848, 0.0702], ["O", 0.086, 0.2824, 0.0069], ["O", 0.07, 0.5512, 0.0477], ["O", 0.8955, 0.4751, 0.4336], ["O", 0.518, 0.2122, 0.9674], ["Hf", 0.1451, 0.5844, 0.2146], ["O", 0.6032, 0.2776, 0.2145], ["Hf", 0.7298, 0.7739, 0.9558], ["O", 0.5408, 0.507, 0.2012], ["Hf", 0.4603, 0.8202, 0.8853], ["O", 0.5095, 0.7479, 0.4757], ["O", 0.3072, 0.9163, 0.8607], ["Hf", 0.4076, 0.3042, 0.8614], ["Al", 0.7605, 0.0053, 0.4762], ["O", 0.2246, 0.9425, 0.159], ["Al", 0.9992, 0.3875, 0.3561], ["Hf", 0.6227, 0.7565, 0.6163], ["Hf", 0.3899, 0.0411, 0.7528], ["Hf", 0.1022, 0.014, 0.5853], ["O", 0.032, 0.2703, 0.4599], ["Hf", 0.0802, 0.3382, 0.6238], ["O", 0.4927, 0.0118, 0.1931], ["O", 0.7938, 0.8513, 0.1128], ["Hf", 0.5744, 0.5471, 0.821], ["Hf", 0.3821, 0.8814, 0.2134], ["Hf", 0.8878, 0.5738, 0.0689], ["Hf", 0.3385, 0.8362, 0.5452], ["O", 0.2968, 0.5506, 0.13], ["O", 0.5324, 0.1787, 0.4162], ["O", 0.2904, 0.6584, 0.6079], ["O", 0.953, 0.6107, 0.2365], ["O", 0.8839, 0.6964, 0.944], ["O", 0.881, 0.353, 0.6304], ["O", 0.6352, 0.7351, 0.802], ["O", 0.9126, 0.4302, 0.9438], ["O", 0.7905, 0.9411, 0.8861], ["O", 0.5065, 0.444, 0.965], ["O", 0.478, 0.188, 0.7006], ["O", 0.9671, 0.035, 0.2042], ["O", 0.4564, 0.4245, 0.7402], ["O", 0.0343, 0.8302, 0.0963], ["Hf", 0.098, 0.1469, 0.861], ["O", 0.8088, 0.4261, 0.1452], ["O", 0.688, 0.9386, 0.3489], ["O", 0.7272, 0.6976, 0.3057], ["O", 0.6149, 0.3397, 0.548], ["O", 0.9171, 0.1394, 0.9644], ["O", 0.0173, 0.2997, 0.7967], ["O", 0.961, 0.2782, 0.2459], ["O", 0.7553, 0.1655, 0.787], ["O", 0.1563, 0.8436, 0.5973], ["O", 0.3402, 0.7806, 0.0436], ["O", 0.0877, 0.9965, 0.9571], ["O", 0.9131, 0.0386, 0.5325], ["O", 0.7826, 0.1336, 0.3687], ["O", 0.2994, 0.0088, 0.6028], ["Hf", 0.7527, 0.4596, 0.5576], ["Hf", 0.1035, 0.4419, 0.908], ["O", 0.9968, 0.0218, 0.7441], ["O", 0.7561, 0.8811, 0.6014], ["O", 0.5413, 0.992, 0.8615], ["O", 0.1374, 0.1735, 0.6645], ["Hf", 0.6587, 0.1142, 0.9414], ["O", 0.4655, 0.7187, 0.2311], ["Hf", 0.1201, 0.6768, 0.6772], ["Hf", 0.5674, 0.6305, 0.3466], ["Hf", 0.549, 0.3571, 0.3699], ["Al", 0.7776, 0.8394, 0.2663], ["O", 0.7531, 0.6426, 0.539], ["O", 0.6725, 0.4781, 0.3884], ["O", 0.9176, 0.8328, 0.3426], ["O", 0.2847, 0.1582, 0.8486], ["Hf", 0.3813, 0.5034, 0.5938], ["O", 0.4654, 0.8582, 0.6818], ["O", 0.4314, 0.6431, 0.8837], ["Hf", 0.1787, 0.8431, 0.9777], ["Hf", 0.4421, 0.6161, 0.0749], ["O", 0.5643, 0.7913, 0.0261]]}, "structure_after_r2scan": {"lattice_angstrom": [[11.087, -0.017, 0.094], [-0.017, 11.56, -0.191], [0.094, -0.191, 11.02]], "sites_fractional": [["O", 0.263, 0.3913, 0.8814], ["O", 0.7418, 0.289, 0.9676], ["O", 0.0871, 0.5096, 0.7319], ["Hf", 0.8338, 0.3288, 0.7979], ["O", 0.6741, 0.0736, 0.592], ["O", 0.3393, 0.8807, 0.3834], ["Hf", 0.9207, 0.982, 0.0481], ["O", 0.5553, 0.5886, 0.6429], ["O", 0.6753, 0.5791, 0.9961], ["Hf", 0.8941, 0.6606, 0.4091], ["O", 0.7276, 0.459, 0.7512], ["O", 0.1263, 0.4579, 0.3078], ["O", 0.7277, 0.087, 0.1049], ["Al", 0.5773, 0.1884, 0.5755], ["O", 0.4384, 0.4867, 0.4286], ["Hf", 0.9588, 0.1341, 0.3683], ["O", 0.9979, 0.6767, 0.5501], ["Hf", 0.8262, 0.0112, 0.7112], ["O", 0.1251, 0.7504, 0.8448], ["Hf", 0.6246, 0.0978, 0.2641], ["Hf", 0.0853, 0.8885, 0.27], ["O", 0.2518, 0.3959, 0.5863], ["Hf", 0.624, 0.3878, 0.0809], ["O", 0.1522, 0.7343, 0.2998], ["O", 0.1019, 0.0208, 0.406], ["Hf", 0.9099, 0.2895, 0.0715], ["O", 0.0833, 0.2917, 0.0094], ["O", 0.0612, 0.5578, 0.0384], ["O", 0.9014, 0.4802, 0.4326], ["O", 0.5252, 0.2273, 0.976], ["Hf", 0.137, 0.5871, 0.2054], ["O", 0.5996, 0.2731, 0.2182], ["Hf", 0.7334, 0.7851, 0.9549], ["O", 0.5335, 0.5009, 0.1986], ["Hf", 0.4614, 0.8177, 0.8856], ["O", 0.507, 0.7382, 0.4787], ["O", 0.3131, 0.9209, 0.8669], ["Hf", 0.4115, 0.3055, 0.8561], ["Al", 0.7577, 0.0001, 0.4763], ["O", 0.2276, 0.9358, 0.1649], ["Al", 0.0002, 0.3855, 0.3531], ["Hf", 0.6266, 0.7536, 0.6165], ["Hf", 0.3974, 0.0401, 0.7608], ["Hf", 0.1141, 0.0132, 0.589], ["O", 0.0426, 0.2747, 0.4537], ["Hf", 0.0897, 0.3342, 0.6216], ["O", 0.493, 0.0082, 0.1942], ["O", 0.7918, 0.8608, 0.1152], ["Hf", 0.58, 0.5471, 0.8224], ["Hf", 0.3884, 0.8748, 0.211], ["Hf", 0.8718, 0.5699, 0.0633], ["Hf", 0.341, 0.8301, 0.5487], ["O", 0.2917, 0.5549, 0.1173], ["O", 0.5276, 0.1783, 0.4194], ["O", 0.2894, 0.6588, 0.6122], ["O", 0.9435, 0.6118, 0.2295], ["O", 0.8752, 0.6906, 0.9412], ["O", 0.8863, 0.3527, 0.6232], ["O", 0.639, 0.7365, 0.8014], ["O", 0.9082, 0.4298, 0.9396], ["O", 0.7986, 0.9418, 0.886], ["O", 0.4979, 0.4456, 0.9611], ["O", 0.4818, 0.19, 0.7078], ["O", 0.9688, 0.0363, 0.213], ["O", 0.4631, 0.4235, 0.7363], ["O", 0.0293, 0.8403, 0.0948], ["Hf", 0.1016, 0.1532, 0.8684], ["O", 0.7938, 0.426, 0.142], ["O", 0.6808, 0.9379, 0.3482], ["O", 0.7221, 0.6967, 0.3048], ["O", 0.6291, 0.331, 0.5467], ["O", 0.9201, 0.1424, 0.9689], ["O", 0.0195, 0.2993, 0.7944], ["O", 0.9465, 0.2759, 0.2494], ["O", 0.7631, 0.1624, 0.7833], ["O", 0.1578, 0.8431, 0.5998], ["O", 0.3397, 0.7788, 0.041], ["O", 0.0934, 0.0067, 0.9625], ["O", 0.9112, 0.0407, 0.5351], ["O", 0.78, 0.1274, 0.374], ["O", 0.3068, 0.0024, 0.6089], ["Hf", 0.7573, 0.4618, 0.5564], ["Hf", 0.1, 0.4442, 0.903], ["O", 0.0039, 0.0264, 0.7458], ["O", 0.7579, 0.879, 0.5976], ["O", 0.5465, 0.9965, 0.8663], ["O", 0.1465, 0.1751, 0.6604], ["Hf", 0.662, 0.1195, 0.942], ["O", 0.4662, 0.7126, 0.2308], ["Hf", 0.1165, 0.6799, 0.6795], ["Hf", 0.5637, 0.6213, 0.3449], ["Hf", 0.5489, 0.3534, 0.3771], ["Al", 0.7713, 0.8357, 0.2683], ["O", 0.7558, 0.6413, 0.5389], ["O", 0.6716, 0.4756, 0.3892], ["O", 0.9113, 0.8326, 0.346], ["O", 0.2903, 0.1555, 0.8564], ["Hf", 0.3827, 0.5084, 0.6003], ["O", 0.4692, 0.8535, 0.6865], ["O", 0.4336, 0.6445, 0.8789], ["Hf", 0.1798, 0.8536, 0.9812], ["Hf", 0.444, 0.6143, 0.0707], ["O", 0.5645, 0.7964, 0.0286]]}, "run_times": ["r²SCAN and HSE06 on the channel's crystal in our DFT code (8 atoms): 322 s on 16 vCPUs (Intel Xeon).", "melt, quench and vibrations of the glass with PET-MAD, 6 runs (103 atoms): 2,058 to 2,235 s each on 4 vCPUs (AMD EPYC).", "r²SCAN relaxation of the glass in our DFT code, 6 runs (103 atoms): 117 to 565 s each on 16 vCPUs (AMD EPYC, Intel Xeon).", "levels of the glass in our DFT code, once with HSE06 and twice with dielectric-dependent PBE0, 6 runs (103 atoms): 446 to 1,844 s each on 16 vCPUs (AMD EPYC, Intel Xeon).", "melt and quench of the insulator on the channel with PET-MAD, 10 runs (230 atoms): 615 to 1,079 s each on 16 vCPUs (AMD EPYC, Intel Xeon).", "r²SCAN relaxation of the stack in our DFT code, 10 runs (230 atoms): 261 to 886 s each on 16 vCPUs (AMD EPYC, Intel Xeon)."]}